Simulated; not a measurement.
{"formula": "Hf2VPd9", "space_group": "P4/mmm", "property": "magnetic ground state among collinear orders", "method": {"name": "r²SCAN", "program": "dft", "known_error": "On metals of V to Ni other than oxides and halides in our tests, it told rightly whether a magnet has a net moment or is an antiferromagnet in 82 of 96, made strong magnets' net moments 14% too large on average, and gave moments to 13 of 22 that have no magnetic order. Its competing phases and elements may have used any of our builds. Put on one zero, their energies agreed within 0.13 meV per atom in nine of ten, but about one magnetic run in fifty ended in another state."}, "notes": ["The moments are spins alone, and a site's is that within a sphere whose radius is about 0.4 of its atom's shortest bond.", "A label such as Pd1 counts that element's sites, in the structure's order.", "The values with spin–orbit coupling rest on a further run, with no atom moved and the spins started along c. All the others leave it out.", "The polarisation is averaged over about 0.1 eV.", "Moments that are too large can reverse the polarisation's sign, as they do in iron.", "In our tests r²SCAN made most magnetic metals' net moments too large, a few by over half. A weak moment can be several times too large, and even a large one may not be real."], "caution": "Some of these results are doubtful; see the notes after them.", "structure": {"cell": {"a": 3.955, "c": 11.839}, "sites": [["Hf", "2g", 0, 0, 0.3289], ["V", "1a", 0, 0, 0], ["Pd", "1c", 0.5, 0.5, 0], ["Pd", "2e", 0, 0.5, 0.5], ["Pd", "2h", 0.5, 0.5, 0.3322], ["Pd", "4i", 0, 0.5, 0.1635]], "relaxed_in": "r²SCAN", "starting_structure": "a calculated one from the Alexandria database"}, "values": {"magnetic_order": "ferromagnetic", "kind_of_order_is_decided_in_this_method": false, "net_moment_μB_per_formula_unit": 1.77, "magnetisation_T": 0.11, "site_moments_μB": {"V": 1.86, "Pd1": -0.04}, "spin_polarisation_at_fermi_level_percent": 62, "with_spin_orbit": {"sizes_of_spin_moments_μB": {"V": 1.86}, "net_spin_moment_μB_per_formula_unit": 1.8}, "without_it_on_the_same_k_points": {"sizes_of_spin_moments_μB": {"V": 1.87}, "net_spin_moment_μB_per_formula_unit": 1.81}, "list_of_orders": [{"order": "spins opposed in none of the V–V pairs at 3.95 Å and all at 11.86 Å", "energy_meV_per_magnetic_atom": -14.2}, {"order": "parallel spins", "energy_meV_per_magnetic_atom": 0}, {"order": "spins opposed in all of the V–V pairs at 3.95 Å and all at 11.86 Å", "energy_meV_per_magnetic_atom": 3.9}, {"order": "spins opposed in all of the V–V pairs at 3.95 Å and none at 11.86 Å", "energy_meV_per_magnetic_atom": 15.9}]}, "ground_state": {"method": "r²SCAN", "program": "dft", "energy_above_hull_meV_per_atom": 0}, "notes_on_the_results": {"notes": ["By their coarse meshes of k-points, the list's energies can be several meV off.", "The magnetic order is undecided, since the lowest states are too close to rank with confidence. One of them has opposed spins and no net moment, and the values are for another.", "This is the lowest state found from seven collinear starts. The list's distances and energies, per V, are from rougher runs with fewer k-points, on the structure relaxed from parallel spins. With the two compared states relaxed and with the full k-points, the best other state lies 1.1 meV per V higher. The list leaves out further states, from +23 up."]}}